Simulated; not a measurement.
{"property": "capture of carriers at a defect's level", "host": "wurtzite GaN", "formula": "GaN", "space_group": "P6_3mc", "defect": "Si on a site of Ga next to a vacancy of Ga", "symbol": "Si_Ga–v_Ga", "level": "(-1/-2)", "series": ["Capture at the levels of Si_Ga–v_Ga in wurtzite GaN", "Capture at the (-1/-2) level of Si_Ga in wurtzite GaN, alone and with a neighbouring defect", "Capture at the (-1/-2) level of v_Ga in wurtzite GaN, alone and with a neighbouring defect"], "method": "Every value is calculated by DFT, and not measured, in our plane-wave PAW DFT code. Each is under its method's name: the screened hybrid HSE06; DD-r²SCAN, which is r²SCAN with a share of 1/ε∞ = 0.184 of unscreened exact exchange; the middle-range hybrid HISS; or plain r²SCAN, whose gap is too narrow. The cell has 156 sites, on r²SCAN's lattice, with one mean-value k-point and smooth cutoffs centred on 480 eV (HSE06 and HISS) and 510 eV (DD-r²SCAN and r²SCAN). Each charge's start came from a search of many sites, shapes and spins in r²SCAN and HSE06, on an earlier build. HSE06 relaxed those starts. To find two states that a downhill path joins, one charge's structure is then given the other charge and relaxed. Each method relaxed both states at those spins, and followed each along the line through the minima, with closed shells kept unpolarised. Lower electronic states were searched for at both minima's structures, and not at the other points. The points take a looser SCF tolerance than the default, which moved a test's energy by under 0.2 meV. Where the carrier leaves its orbital on the defect, the difference of the two curves is extended as a straight line. Levels have Kumagai and Oba's correction (Phys. Rev. B 89, 195205), and count from that method's own band edges. The ions beyond the cell are added, as a second vibration that a point charge displaces, to the relaxation energies, Huang–Rhys factors, light, barriers and cross-sections. Cross-sections follow Alkauskas, Yan and Van de Walle (Phys. Rev. B 90, 075202), on each method's anharmonic curves. All take HSE06's electron–phonon coupling with the bands within 26 meV of the edge, uncorrected for the cell's charge, and a point charge's Sommerfeld factor at HSE06's harmonic mean mass. That analysis is by our own code. There is no spin–orbit coupling, dispersion term, vibrational entropy or narrowing of the gap by vibrations.", "lab_check": {"result": "This kind missed most of the marks that were set before it was compared with measurements. Only its levels passed. The figures are HSE06's, mostly for Si, Ge and GaN, and no gate oxide or silicon nitride was checked.", "levels": "Passed in HSE06 and DD-r²SCAN, and missed in the other two. 55 of 57 were found, and missed by 0.13 eV on average (10% of the gap), and by up to 0.67. DD-r²SCAN's missed by 0.13, HISS's by 0.18 and r²SCAN's by 0.28. Differences within a host missed by 0.14 eV, which is 90% of their mean size, though those over 0.2 eV had the right sign in 93% of pairs. The only three in oxides (Ga₂O₃ and ZnO) were all about 0.4 eV too shallow (34 to 71% of their depth). HSE06's gaps of GaN and AlN are 8% too narrow, and the other hybrids' 5 to 16% too wide. Oxides' gaps may be further off.", "relaxation_energies": "Missed. 20 were too large by 0.17 eV on average (53% of the measured mean), as an offset and not a factor, and the other hybrids' were larger still. In GaN about 0.07 eV of that comes from how the measured ones are defined. Changes within a host were good to 28%, and those over 0.1 eV had the right sign in 96% of pairs. Ten phonon energies were 37% too low, largely as they leave out the ions beyond the cell.", "light": "Missed. All 16 energies were too low, by 0.45 eV on average (17%; DD-r²SCAN's missed by 12% and HISS's by 11%) and by up to 1.3 in ZnO, though changes over 0.2 eV within a host all had the right sign. Ten widths in GaN were within 11% on average, but their order was unreliable.", "cross_sections": "Missed badly. 30 of 44 got a value. The 16 that release under three times their relaxation energy were off by a median factor of 10, and by up to 10⁵. The other 14 were off by a median factor of about 6,000, and by up to 10¹⁰ or more, nearly all too low, as were all 7 at attractive centres.", "barriers": "Missed. The cross-sections' own had a value for only 11, which missed by 0.02 eV on average, or as much as their size. Of the 16 classical barriers on the curves, 8 were under 0.1 eV, and the rest were 0.12 to 2.3 eV. So a high barrier or a small cross-section here doesn't show that the real capture is slow."}, "known_error": "A random sample, of 69 levels of 25 defects, was repeated in HSE06 in a cell about twice as large, at one k-point. In gaps over 2 eV the levels moved by 0.3% of the gap on average, the relaxation energies by 1.5% of their mean and the barriers by 5% of theirs. In narrower gaps those were 1.3%, 7% and 27%, the last mostly in a few cases. Cross-sections typically moved under twofold, but at worst by over 10⁵ (in Ge). By the later, fuller set of those repeats, about one in nine distances between the minima, and one in seven Huang–Rhys factors, moved by 10% or more. Searching 26 crossings in all coordinates changed their barriers by about 20% of their mean, and lowered 5 by over 0.1 eV. In a small cell, VASP's HSE06 repeated 172 sums of the two relaxation energies to 0.3% of their mean in the wider gaps, and to 0.5% in the narrower. In one more it ended in another electronic state, and was 55% higher. A barrier that rests on an extended curve is rough. Searching 61 defects again, with three times the random moves, found a lower state at 7 of their 183 stable charges (4%).", "definitions": "Q is the mass-weighted distance along the straight line from the higher charge's minimum (x = 0) to the lower's (x = 1). A charge's relaxation energy is its energy at the other's structure above its own minimum. Its phonon energy is from the cell's curvature along Q about that minimum, and its Huang–Rhys factor counts the phonons in its relaxation. A barrier on the curves is the least classical energy at which the two states meet, with the carrier at its band's edge. Tunnelling or a crossing off the line can make a real activation energy far lower, and a repulsive centre's field adds to it. Marcus's is (released − λ)²/4λ, for the mean relaxation energy λ, where the two are within twofold. A capture is inverted if it releases more than the final charge's relaxation energy. Light's energies are vertical ones, between the level and that band's edge. They're given where they lie in the gap and both charges keep the carrier on the defect, and don't show that it glows. A width is at half height, for a Gaussian. It takes one vibration along the line for all those in the cell, and so is narrower than they would give wherever soft and stiff ones both take part. A cross-section is for direct capture by many phonons alone, into one final structure, and is the coefficient over √(3kT/m), with the density-of-states mass. It leaves out capture through excited or hydrogen-like states, other vibrations, Auger capture and light, so a real one can be far larger. The carrier is taken to be in its band, though many oxides trap holes by themselves. A host's atom between the sites, with an empty site beside it, has sometimes just swung aside by about 1 Å, with its bonds whole. A small v is a vacancy.", "band_gap_eV": {"HSE06": 3.21, "DD-r²SCAN": 3.69, "HISS": 4.06, "r²SCAN": 2.36}, "level_above_valence_band_eV": {"HSE06": 1.87, "DD-r²SCAN": 2.17, "HISS": 2.31, "r²SCAN": 1.39}, "distance_between_the_minima_u½Å": {"HSE06": 1.68, "DD-r²SCAN": 1.68, "HISS": 1.71, "r²SCAN": 1.41}, "longest_move_of_an_atom_Å": {"HSE06": 0.1, "DD-r²SCAN": 0.1, "HISS": 0.11, "r²SCAN": 0.09}, "part_of_each_relaxation_energy_from_ions_beyond_the_cell_eV": 0.14, "states": [{"charge": -1, "net_spin_μB": 1, "structure_in_HSE06": "One Si lies on a 4-fold site of Ga, with 4 N at 1.69 to 1.81 Å. A 4-fold site of Ga is empty, 3.19 Å from the Si.", "relaxation_energy_eV": {"HSE06": 0.56, "DD-r²SCAN": 0.61, "HISS": 0.71, "r²SCAN": 0.35}, "phonon_energy_meV": {"HSE06": 37, "DD-r²SCAN": 38, "HISS": 39, "r²SCAN": 33}, "Huang_Rhys_factor": {"HSE06": 13.0, "DD-r²SCAN": 14.0, "HISS": 16.0, "r²SCAN": 7.9}}, {"charge": -2, "net_spin_μB": 0, "structure_in_HSE06": "One Si lies on a 4-fold site of Ga, with 4 N at 1.69 to 1.81 Å. A 4-fold site of Ga is empty, 3.19 Å from the Si.", "relaxation_energy_eV": {"HSE06": 0.66, "DD-r²SCAN": 0.68, "HISS": 0.75, "r²SCAN": 0.51}, "phonon_energy_meV": {"HSE06": 40, "DD-r²SCAN": 41, "HISS": 43, "r²SCAN": 40}, "Huang_Rhys_factor": {"HSE06": 14.0, "DD-r²SCAN": 15.0, "HISS": 16.0, "r²SCAN": 11.0}}], "electron_capture": {"reaction": "Si_Ga–v_Ga(-1) + e⁻ → Si_Ga–v_Ga(-2)", "centre": "repulsive", "energy_released_eV": {"HSE06": 1.34, "DD-r²SCAN": 1.52, "HISS": 1.74, "r²SCAN": 0.97}, "barrier_on_the_curves_eV": {"r²SCAN": 0.08}, "Marcus's_barrier_eV": {"HSE06": 0.22, "DD-r²SCAN": 0.3, "HISS": 0.36, "r²SCAN": 0.17}, "emitted_light_eV": {"HSE06": 0.68, "DD-r²SCAN": 0.84, "HISS": 1.0, "r²SCAN": 0.47}, "its_width_at_0_K_eV": {"HSE06": 0.43, "DD-r²SCAN": 0.44, "HISS": 0.46}, "absorbed_light_that_frees_the_carrier_eV": {"HSE06": 1.9, "DD-r²SCAN": 2.13, "HISS": 2.45, "r²SCAN": 1.32}, "direct_multiphonon_cross_section_at_300_K_cm²": {"HSE06": 1.8e-20, "DD-r²SCAN": 3.5e-21, "HISS": 6.6e-22, "r²SCAN": 9.1e-20}, "its_range_among_the_hybrids_in_decades": 1.4, "in_HSE06": {"coupling_eV_per_u½Å": 0.0025, "coupling_taken_at": "Si_Ga–v_Ga(-2)", "Sommerfeld_factor_at_300_K": 0.034, "coefficient_at_300_K_cm³_per_s": 4.8e-13, "cross_section_cm²": {"150 K": 3e-21, "450 K": 5.9e-20}, "its_activation_energy_near_300_K_eV": 0.07}}, "hole_capture": {"reaction": "Si_Ga–v_Ga(-2) + h⁺ → Si_Ga–v_Ga(-1)", "centre": "attractive", "energy_released_eV": {"HSE06": 1.87, "DD-r²SCAN": 2.17, "HISS": 2.31, "r²SCAN": 1.39}, "barrier_rests_on_an_extended_curve_in": "HSE06, DD-r²SCAN, HISS and r²SCAN", "Marcus's_barrier_eV": {"HSE06": 0.66, "DD-r²SCAN": 0.89, "HISS": 0.87, "r²SCAN": 0.54}, "emitted_light_eV": {"HSE06": 1.31, "DD-r²SCAN": 1.56, "HISS": 1.61, "r²SCAN": 1.04}, "its_width_at_0_K_eV": {"HSE06": 0.34, "DD-r²SCAN": 0.39, "HISS": 0.44, "r²SCAN": 0.3}, "absorbed_light_that_frees_the_carrier_eV": {"HSE06": 2.53, "DD-r²SCAN": 2.85, "HISS": 3.06, "r²SCAN": 1.9}, "doubts_on_the_cross_section": "In HSE06 the capture releases over three times its relaxation energy, where one vibration gives far too little, and other routes usually take over. An attractive centre often captures much faster through its hydrogen-like states.", "direct_multiphonon_cross_section_at_300_K_cm²": {"HSE06": 1.7e-20, "DD-r²SCAN": 1.2e-21, "HISS": 7.6e-21, "r²SCAN": 4.2e-19}, "its_range_among_the_hybrids_in_decades": 1.2, "in_HSE06": {"coupling_eV_per_u½Å": 0.051, "coupling_taken_at": "Si_Ga–v_Ga(-1)", "Sommerfeld_factor_at_300_K": 23.0, "coefficient_at_300_K_cm³_per_s": 1.7e-13, "cross_section_cm²": {"150 K": 9e-21, "450 K": 6.4e-20}, "its_activation_energy_near_300_K_eV": 0.06}}, "agreement_between_methods": {"the_level_lies": {"in the gap's upper half": "HSE06, DD-r²SCAN, HISS and r²SCAN"}, "the_lower_barrier_on_the_curves_is": {"the electron's": "HSE06, DD-r²SCAN, HISS and r²SCAN"}, "the_electron's_capture_is": {"inverted": "HSE06, DD-r²SCAN, HISS and r²SCAN"}, "the_hole's_capture_is": {"inverted": "HSE06, DD-r²SCAN, HISS and r²SCAN"}, "range_of_λ_among_the_hybrids_as_percent_of_its_mean": 18}, "atoms_in_HSE06": {"orbital_that_takes_the_carrier": "By Löwdin's projections at x = 0.5 and one k-point, which can make like atoms differ, it has 69% on N7 (mostly p), and 3% on the half of the atoms that is furthest from the defect.", "bonds_and_near_distances_that_change_most_Å_from_-1_to_-2": ["Ga2–N7 1.931 → 1.848", "N7–Ga1 1.920 → 1.841", "Ga3–N7 1.921 → 1.844", "N6–N5 3.428 → 3.501", "N1–N7 3.729 → 3.670", "N6–N1 3.493 → 3.544", "N8–Ga2 1.920 → 1.961", "Ga3–N10 1.963 → 2.000", "Ga3–N9 1.927 → 1.962"], "shortest_distances_between_a_vacancy's_neighbours_Å": ["N–N 3.43 → 3.50 (3.18 in the perfect crystal)", "N–N 3.51 → 3.49 (3.18 in the perfect crystal)", "N–N 3.51 → 3.50 (3.18 in the perfect crystal)", "N–N 3.49 → 3.54 (3.18 in the perfect crystal)", "N–N 3.50 → 3.54 (3.18 in the perfect crystal)", "N–N 3.73 → 3.67 (3.18 in the perfect crystal)"], "columns": "atom | place at x = 0, in Å from the defect's middle | move to x = 1, in Å | moments at x = 0 and 1, in μB | Bader charges likewise", "nearest_atoms": ["Si1 | 0.78 1.39 -0.01 | 0.00 0.01 0.00 | 0.00 0.00 | 3.12 3.12", "N1 | -0.65 0.74 -0.64 | 0.01 0.01 0.00 | 0.00 0.00 | -1.96 -1.96", "N2 | 2.26 0.55 -0.58 | 0.01 0.00 0.00 | 0.00 0.00 | -1.92 -1.92", "N3 | 0.81 1.39 1.79 | 0.01 0.00 0.00 | 0.00 0.00 | -1.91 -1.92", "N4 | 0.86 3.11 -0.57 | 0.00 0.01 0.00 | 0.00 0.00 | -1.91 -1.91", "N5 | 0.91 -2.40 -0.68 | 0.05 -0.01 -0.01 | 0.02 0.00 | -1.65 -1.66", "N6 | -0.80 -1.40 2.12 | 0.02 0.01 0.06 | 0.02 0.00 | -1.66 -1.67", "Ga1 | -3.98 -1.35 0.04 | 0.06 -0.06 -0.04 | 0.03 0.00 | 1.69 1.69", "Ga2 | -2.35 -2.30 -2.63 | -0.02 -0.01 0.10 | 0.03 0.00 | 1.70 1.68", "Ga3 | -2.35 -4.19 0.04 | -0.02 0.09 -0.04 | 0.03 0.00 | 1.70 1.69", "N8 | -0.78 -1.37 -3.21 | -0.01 -0.01 0.00 | 0.01 0.00 | -1.67 -1.68", "N9 | -0.78 -5.08 -0.63 | -0.01 0.00 0.00 | 0.00 0.00 | -1.69 -1.69", "N10 | -3.97 -5.07 -0.62 | -0.01 -0.03 0.00 | 0.03 0.00 | -1.68 -1.69"]}, "curves_in_HSE06": {"columns": "x | Q in u½Å | the cell's energy in eV above its own minimum, of Si_Ga–v_Ga(-1) | of Si_Ga–v_Ga(-2). Brackets mark a point that the curve leaves out, as one charge's electrons are changing their state there or before it, and a dash one that wasn't obtained.", "points": ["-2.46 | -4.13 | 2.586 | 5.364", "-1.78 | -2.99 | 1.390 | 3.620", "-1.16 | -1.94 | 0.595 | 2.253", "-0.56 | -0.94 | 0.141 | 1.216", "0.00 | 0.00 | 0.000 | 0.516", "0.25 | 0.42 | 0.028 | 0.294", "0.50 | 0.84 | 0.110 | 0.132", "0.75 | 1.26 | 0.243 | 0.033", "1.00 | 1.68 | 0.412 | 0.000", "1.51 | 2.54 | (0.633) | 0.146", "2.04 | 3.42 | – | 0.608", "2.56 | 4.30 | – | 1.407", "3.10 | 5.21 | – | 2.607"]}, "host_crystal": {"primitive_cell_Å": ["3.1839 0.0000 0.0000", "-1.5920 2.7574 0.0000", "0.0000 0.0000 5.1846"], "supercell_matrix": [[3, -1, 1], [-2, -3, 2], [1, -2, -2]], "nearest_image_Å": 12.6, "means_over_directions_in_r²SCAN": {"optical_permittivity": 5.43, "static_permittivity": 9.95, "mean_longitudinal_optical_phonon_meV": 91}, "masses_of_one_band_and_valley_in_HSE06": {"electron": {"density_of_states": 0.2, "harmonic_mean": 0.2}, "hole": {"density_of_states": 1.4, "harmonic_mean": 0.51}}}, "run_times": ["HSE06 relaxation and search for lower electronic states in our DFT code, 3 runs (155 atoms): 19 to 21 s each on one H100.", "HSE06 in our DFT code: both charges' relaxations, the points of both curves, and the searches for lower electronic states (155 atoms): 203 s on one H100.", "HSE06 relaxation of the perfect supercell, and band edges in the primitive cell, in our DFT code (156 atoms): 19 s on one H200.", "HSE06 electron–phonon couplings with the band edges in our DFT code (155 atoms): 128 s on one H100.", "DD-r²SCAN in our DFT code: both charges' relaxations, the points of both curves, and the searches for lower electronic states (155 atoms): 179 s on one H100.", "DD-r²SCAN relaxation of the perfect supercell, and band edges in the primitive cell, in our DFT code (156 atoms): 17 s on one H200.", "HISS in our DFT code: both charges' relaxations, the points of both curves, and the searches for lower electronic states (155 atoms): 212 s on one H100.", "HISS relaxation of the perfect supercell, and band edges in the primitive cell, in our DFT code (156 atoms): 28 s on one H200.", "r²SCAN in our DFT code: both charges' relaxations, the points of both curves, and the searches for lower electronic states (155 atoms): 725 s on 32 vCPUs (Intel Xeon 6975P-C).", "r²SCAN relaxation of the perfect supercell, and band edges in the primitive cell, in our DFT code (156 atoms): 12 s on one H200."]}